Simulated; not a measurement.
{"formula": "LiMgF3", "space_group": "R3c", "property": "orbital make-up of the electronic states", "method": {"name": "r²SCAN, with Löwdin's projections of the states", "program": "our DFT code", "known_error": "In our tests on 61 crystals, our DFT code and VASP agreed within 0.05 eV on a centre and 1 point on a share nine times in ten, but another choice of orbitals often changes a share by 10 to 60% of itself, and typically moves a centre by 0.1 eV, or by 0.3 for an early metal's d and 0.7 for a metal's p."}, "notes": ["Our DFT code projects the states on free atoms' orbitals, made orthogonal by Löwdin's method, and our own script averages over energy, so counts and shares are approximate.", "A shell's centre is the mean energy of the middle 80% of its filled states, over all its element's atoms, and its marks are the means around their 10% and 90% points. Its count includes its share of the bonds, so a formally empty shell has one too.", "What a shell has below the lowest energy that is counted, as in the 2s bands of N, O and F, is left out, so its count can be short.", "Energies are from the valence-band top, and states are counted down to −12 eV. A shell may have gaps between its marks, so its centre is a mean and needn't be a level. Weight in a distant band can pull a mark far out, and the centre too.", "The shares of the highest filled and the lowest empty state are means over any states that are degenerate with them. Those within 0.3 eV can differ, since a flatter band nearby can outweigh that state.", "The remaining notes are on the crystal's structure and ground state.", "The gap of a halide in r²SCAN is typically 25 to 35% too narrow, by our tests."], "caution": "Some of these results are doubtful; see the notes after them.", "structure": {"cell": {"a": 5.003, "c": 13.645}, "sites": [["Li", "6a", 0, 0, 0], ["Mg", "6a", 0, 0, 0.2069], ["F", "18b", 0.0304, 0.3532, 0.2792]], "relaxed_in": "r²SCAN", "starting_structure": "a calculated one, made by putting other elements into a structure from the Materials Project or the Crystallography Open Database and relaxing it with the learned potential PET-OMat"}, "values": {"filled_shells": {"F 2p": {"electrons_per_atom": 5.8, "centre_eV": -1.21, "lower_mark_eV": -2.6, "upper_mark_eV": -0.2}}, "shares_within_0.3_eV_of_the_valence_band_top_percent": {"F 2p": 99, "the rest": 1}, "shares_within_0.3_eV_of_the_conduction_band_bottom_percent": {"F 2p": 2, "the rest": 98}, "shares_of_the_highest_filled_state_percent": {"F 2p": 99, "the rest": 1}, "shares_of_the_lowest_empty_state_percent": {"the rest": 100}}, "ground_state": {"method": "r²SCAN", "program": "our DFT code", "energy_above_hull_meV_per_atom": 13, "magnetic_order": "none"}, "notes_on_the_results": {"notes": ["The rest of the states lies in shells that aren't named, such as most elements' outer s, or in no orbital, as between the atoms. At the conduction-band bottom it is so large that the named shells are a poor description. Most metals' empty p shells aren't projected on, so their neighbours' counts and shares take in part of that weight."]}, "run_times": {"this_property": ["Our DFT code, r²SCAN single point with density of states (10 atoms, 6×6×6 k-mesh, 14×14×14 k-mesh for the density of states): 19 s on 16 vCPUs (Intel Xeon)."]}}